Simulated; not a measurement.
{"material": "amorphous SiO₂/largely crystalline HfO₂ with an oxide layer of 75% Y and 25% Ta", "family": "dipole layers between amorphous silica and largely crystalline hafnia", "design": {"dopant": "Y", "codopant": "Ta", "share": 25}, "added_cations_1e14_per_cm2": {"Ta": 1.81, "Y": 5.44}, "method": "Learned potentials made this structure. NEP89 quenched the two films, and PET-MAD relaxed them, and then, with every mass set to 25 u, melted the middle of the stack at 5000 K, held it at 3200 K for 4.5 ps, cooled it to 1400 K in 9 ps and then to 100 K, and relaxed it. r²SCAN at 500 eV (PAW, Γ point, dipole correction) then relaxed it for up to 12 steps, towards 0.12 eV/Å. Atoms tagged 0 stayed where the potentials put them, and those tagged 2 moved as one body. The undoped stacks' and crystalline oxides' values were calculated beforehand in the DFT code, with the same PAW files. A threshold shift is the vacuum step of a blank, which is the same stack with a layer of HfO₂, less this stack's.", "check_against_measurements": "This method missed its check: for six elements, differences between mean shifts were 0.32 V off, where 0.25 was allowed and predicting no change gives 0.44. That supports a large change's direction, and not its size. The other quantities are unchecked. Measured with Y alone, in other stacks: −0.14 V for 0.1 nm of its oxide, and −0.22 V for 0.7 nm (Zheng et al., IEEE Transactions on Electron Devices, 2022).", "limits": "There is no silicon channel, gate metal or fixed charge, and the layer was put at the interface by hand. The potentials have no explicit long-range electrostatics. PET-MAD's energies favour large dipoles more than r²SCAN's do, so it probably exaggerates differences between layers. The slab's free faces can set its gap. The melt's height is fixed by an assumed volume for each oxide, which the added thickness mostly repeats.", "note": "This is one small glass. Its step scatters from glass to glass by 0.6 to 1.2 V, depending on the layer, so only the mean of many is a prediction. A state's shares are as the DFT code divides it among the atoms, and another division would give other shares.", "zero_of_the_shifts": "The blank only adds HfO₂ to HfO₂, which should shift nothing, yet its vacuum step lies 0.26 ± 0.05 V from that of the stack with no layer, for an unknown cause. So the zero of these shifts is unsure by about that much, and those from the blank were mostly more negative than the measured ones. This layer's mean shift is negative from the blank and positive from the stack with no layer, so the calculation doesn't show which way it moves a threshold.", "threshold_shift_of_all_cells_V": {"mean": -0.205, "standard_error": 0.072, "cells": 128, "mean_from_the_stack_with_no_layer": 0.06}, "r2SCAN": {"vacuum_step_hafnia_less_silica_eV": -1.461, "slab_gap_eV": 4.124, "highest_filled_state_shares": {"Si": 0.01, "O": 0.95, "Hf": 0.01, "Y": 0.02, "Ta": 0.0}, "lowest_empty_state_shares": {"Si": 0.0, "O": 0.39, "Hf": 0.61, "Y": 0.0, "Ta": 0.0}, "threshold_shift_V": 0.609, "largest_force_left_eV_per_angstrom": 0.086, "dopants": {"Ta": {"effective_coordination_number": 5.01, "oxygen_bond_angstrom": 1.961, "share_of_its_oxygens_on_Si": 0.17, "share_of_its_oxygens_on_Hf": 0.67}, "Y": {"effective_coordination_number": 5.84, "oxygen_bond_angstrom": 2.293, "share_of_its_oxygens_on_Si": 0.26, "share_of_its_oxygens_on_Hf": 0.68}}, "Si_O_Si_bridges": 43, "oxygens_on_one_Si": 10, "O_O_bonds": 0}, "structure_from_the_learned_potentials": {"cell_angstrom": [10.5, 10.5, 29.0], "elements": "Si O Si O O O O O O Si O O O O Si Si O Si O Si O O O O Si O Si Si O O Si O O Si Si Si O O O Si O Si O O O Si Si Si Si O O O O O O O O O O O Si Si O O Si O O Si O O O O O O O Hf Hf O O Hf O O O Hf O O Hf O Hf O O Hf O Hf O O Hf Hf O O Hf O O Hf O O O O Hf Hf Hf O O O O O Hf O Hf O O O O O O O O Hf Hf O O O Hf Hf Hf O O O O O O Hf Hf O O Y O O O O O O O Y O Ta O O O Y O O Ta Y Y Y", "tags": "0001010000110101000111100111100111110110010100100001100100011101111000111121211111212121212121111122121121212222111221222221121112212212122212221111111111111111111111", "positions_angstrom": [[9.522, 5.212, 6.239], [1.116, 10.161, 7.449], [8.882, 2.516, 6.232], [1.622, 0.037, 11.7], [2.77, 6.05, 5.406], [8.207, 5.949, 11.928], [8.828, 3.955, 5.455], [6.67, 3.954, 8.805], [2.35, 8.626, 5.524], [1.227, 9.735, 5.86], [10.066, 6.682, 10.18], [6.807, 6.588, 14.113], [7.623, 1.512, 5.965], [4.341, 8.156, 9.973], [9.323, 7.994, 6.178], [3.434, 4.513, 8.98], [2.025, 3.406, 5.144], [4.542, 7.228, 8.689], [2.175, 1.933, 7.195], [1.808, 1.289, 10.673], [7.93, 0.171, 10.749], [0.604, 1.429, 9.513], [2.006, 2.637, 11.495], [5.944, 7.46, 7.871], [6.15, 8.318, 6.491], [5.344, 10.184, 11.113], [7.416, 7.161, 12.734], [9.54, 7.839, 9.24], [2.844, 0.735, 9.49], [8.635, 5.38, 7.606], [1.447, 2.0, 5.737], [7.94, 8.239, 9.4], [6.206, 2.117, 10.716], [4.099, 8.427, 15.936], [9.462, 5.417, 11.056], [1.776, 4.272, 11.52], [1.71, 0.561, 5.016], [4.24, 3.152, 9.319], [6.106, 7.779, 11.927], [3.375, 7.465, 5.975], [9.518, 6.581, 5.396], [6.507, 0.718, 11.465], [7.717, 8.217, 6.071], [4.483, 5.713, 9.204], [3.365, 7.484, 7.6], [2.111, 4.739, 6.12], [2.38, 9.784, 13.009], [8.258, 4.146, 8.582], [6.875, 0.624, 7.131], [3.033, 4.495, 7.416], [9.944, 7.774, 7.685], [5.266, 1.247, 15.67], [0.217, 4.732, 11.783], [5.924, 9.937, 6.583], [8.842, 2.826, 7.83], [9.939, 9.384, 9.808], [4.935, 7.755, 5.519], [0.576, 4.932, 6.618], [10.242, 9.147, 5.49], [1.038, 9.113, 13.629], [8.36, 9.83, 9.44], [5.768, 2.677, 9.25], [5.98, 1.523, 8.123], [8.552, 8.284, 13.04], [4.838, 8.668, 11.424], [8.93, 4.311, 10.013], [3.31, 7.251, 15.186], [1.67, 0.915, 8.347], [10.326, 1.927, 5.86], [8.086, 10.448, 7.976], [2.177, 4.696, 9.976], [9.116, 10.275, 14.559], [5.662, 5.182, 16.376], [4.908, 8.946, 19.85], [1.425, 4.698, 23.979], [9.955, 1.681, 14.853], [8.43, 6.143, 22.449], [3.028, 1.517, 17.773], [9.983, 3.728, 14.954], [8.437, 10.284, 17.921], [3.537, 8.792, 12.405], [10.143, 9.059, 17.412], [6.673, 2.308, 21.973], [10.158, 2.136, 19.869], [1.419, 2.255, 23.916], [1.182, 3.465, 19.62], [3.174, 3.551, 23.555], [0.429, 6.339, 14.925], [6.675, 3.558, 23.56], [4.986, 7.67, 17.137], [4.928, 9.949, 23.976], [3.086, 2.285, 19.62], [10.172, 7.55, 21.958], [3.234, 7.855, 19.902], [8.416, 1.018, 20.357], [1.466, 6.387, 20.326], [8.211, 5.104, 18.807], [6.826, 0.073, 14.939], [6.678, 10.277, 22.162], [8.431, 9.955, 23.973], [6.792, 2.252, 19.839], [3.178, 5.022, 22.164], [9.996, 1.127, 18.141], [6.554, 7.863, 19.928], [10.175, 10.277, 22.152], [6.308, 3.96, 18.755], [3.173, 2.3, 21.968], [6.996, 1.293, 18.112], [4.928, 0.892, 22.453], [10.178, 8.804, 23.542], [1.426, 0.889, 22.441], [10.167, 2.304, 21.962], [10.133, 1.584, 12.969], [3.216, 3.11, 15.261], [8.163, 8.979, 19.38], [8.426, 2.262, 23.925], [4.928, 6.14, 22.452], [8.367, 6.458, 20.359], [3.18, 8.803, 23.546], [6.688, 7.556, 21.967], [3.182, 7.549, 21.963], [3.18, 10.273, 22.155], [4.922, 4.701, 23.984], [5.445, 8.916, 15.054], [1.206, 1.083, 15.771], [1.428, 7.507, 23.911], [4.902, 1.571, 20.235], [6.666, 7.133, 15.996], [4.911, 5.616, 18.203], [8.438, 7.512, 23.924], [6.677, 5.028, 22.17], [3.1, 0.416, 13.929], [8.426, 0.896, 22.447], [1.427, 6.135, 22.445], [1.669, 5.142, 18.686], [4.921, 2.258, 23.929], [1.462, 1.052, 20.228], [4.933, 7.508, 23.922], [8.427, 4.706, 23.98], [10.177, 5.022, 22.159], [4.986, 6.361, 20.243], [6.683, 8.805, 23.552], [10.174, 3.552, 23.551], [1.429, 9.949, 23.966], [1.65, 8.902, 19.42], [10.19, 7.772, 19.613], [1.318, 4.719, 16.744], [3.076, 6.587, 18.306], [3.17, 9.662, 16.457], [3.551, 4.121, 18.818], [8.455, 4.194, 17.027], [8.612, 3.507, 19.906], [8.668, 6.68, 16.108], [9.925, 8.333, 15.192], [10.13, 5.852, 18.312], [10.011, 5.16, 16.121], [2.629, 4.918, 12.685], [6.816, 0.703, 13.027], [6.829, 6.592, 18.303], [2.497, 5.34, 14.752], [7.957, 1.671, 15.621], [7.555, 9.222, 16.425], [3.23, 1.349, 15.642], [1.414, 10.386, 17.805], [6.551, 3.017, 16.576], [9.812, 10.091, 12.377]]}, "structure_after_r2SCAN": {"cell_angstrom": [10.5, 10.5, 29.0], "elements": "Si O Si O O O O O O Si O O O O Si Si O Si O Si O O O O Si O Si Si O O Si O O Si Si Si O O O Si O Si O O O Si Si Si Si O O O O O O O O O O O Si Si O O Si O O Si O O O O O O O Hf Hf O O Hf O O O Hf O O Hf O Hf O O Hf O Hf O O Hf Hf O O Hf O O Hf O O O O Hf Hf Hf O O O O O Hf O Hf O O O O O O O O Hf Hf O O O Hf Hf Hf O O O O O O Hf Hf O O Y O O O O O O O Y O Ta O O O Y O O Ta Y Y Y", "tags": "0001010000110101000111100111100111110110010100100001100100011101111000111121211111212121212121111122121121212222111221222221121112212212122212221111111111111111111111", "positions_angstrom": [[9.522, 5.212, 6.239], [1.116, 10.161, 7.449], [8.882, 2.516, 6.232], [1.727, 0.031, 11.652], [2.77, 6.05, 5.406], [8.292, 5.994, 11.874], [8.828, 3.955, 5.455], [6.67, 3.954, 8.805], [2.35, 8.626, 5.524], [1.227, 9.735, 5.86], [10.149, 6.665, 10.14], [6.888, 6.578, 14.023], [7.623, 1.512, 5.965], [4.371, 8.176, 9.956], [9.323, 7.994, 6.178], [3.445, 4.513, 8.969], [2.025, 3.406, 5.144], [4.542, 7.228, 8.689], [2.175, 1.933, 7.195], [1.871, 1.304, 10.655], [7.992, 0.194, 10.707], [0.631, 1.431, 9.532], [2.092, 2.65, 11.472], [5.944, 7.46, 7.871], [6.15, 8.318, 6.491], [5.413, 10.202, 11.061], [7.501, 7.199, 12.676], [9.585, 7.836, 9.244], [2.88, 0.753, 9.45], [8.635, 5.38, 7.606], [1.447, 2.0, 5.737], [7.985, 8.234, 9.413], [6.245, 2.138, 10.706], [4.308, 8.477, 15.828], [9.53, 5.412, 11.022], [1.825, 4.278, 11.482], [1.71, 0.561, 5.016], [4.248, 3.156, 9.318], [6.203, 7.811, 11.855], [3.375, 7.465, 5.975], [9.518, 6.581, 5.396], [6.577, 0.733, 11.421], [7.717, 8.217, 6.071], [4.484, 5.718, 9.211], [3.365, 7.484, 7.6], [2.111, 4.739, 6.12], [2.499, 9.803, 12.955], [8.258, 4.146, 8.582], [6.875, 0.624, 7.131], [3.033, 4.495, 7.416], [9.944, 7.774, 7.685], [5.455, 1.28, 15.575], [0.267, 4.713, 11.765], [5.924, 9.937, 6.583], [8.842, 2.826, 7.83], [9.991, 9.386, 9.788], [4.935, 7.755, 5.519], [0.576, 4.932, 6.618], [10.242, 9.147, 5.49], [1.161, 9.152, 13.592], [8.408, 9.824, 9.423], [5.775, 2.68, 9.245], [5.98, 1.523, 8.123], [8.619, 8.332, 13.012], [4.921, 8.685, 11.384], [8.955, 4.309, 10.001], [3.531, 7.302, 15.075], [1.67, 0.915, 8.347], [10.326, 1.927, 5.86], [8.086, 10.448, 7.976], [2.164, 4.69, 9.928], [9.284, 10.333, 14.496], [5.84, 5.229, 16.234], [5.132, 8.965, 19.71], [1.652, 4.73, 23.792], [10.132, 1.744, 14.725], [8.658, 6.175, 22.262], [3.243, 1.563, 17.617], [10.201, 3.79, 14.77], [8.662, 10.329, 17.854], [3.64, 8.785, 12.381], [10.352, 9.093, 17.332], [6.901, 2.339, 21.786], [10.386, 2.182, 19.69], [1.646, 2.287, 23.729], [1.407, 3.498, 19.468], [3.401, 3.582, 23.368], [0.652, 6.417, 14.832], [6.902, 3.589, 23.372], [5.184, 7.731, 17.048], [5.156, 9.981, 23.789], [3.309, 2.318, 19.46], [10.399, 7.582, 21.771], [3.455, 7.877, 19.718], [8.644, 1.035, 20.153], [1.69, 6.411, 20.148], [8.429, 5.131, 18.63], [7.032, 0.113, 14.868], [6.906, 10.309, 21.975], [8.658, 9.987, 23.786], [7.014, 2.288, 19.644], [3.406, 5.053, 21.977], [10.216, 1.189, 17.96], [6.775, 7.885, 19.75], [10.402, 10.308, 21.965], [6.524, 3.999, 18.598], [3.4, 2.332, 21.781], [7.228, 1.347, 17.919], [5.156, 0.924, 22.266], [10.406, 8.836, 23.355], [1.653, 0.921, 22.254], [10.394, 2.336, 21.775], [10.265, 1.6, 12.845], [3.466, 3.168, 15.126], [8.392, 9.001, 19.287], [8.654, 2.294, 23.738], [5.156, 6.172, 22.265], [8.587, 6.473, 20.18], [3.407, 8.834, 23.359], [6.916, 7.587, 21.78], [3.409, 7.581, 21.776], [3.408, 10.305, 21.968], [5.15, 4.733, 23.797], [5.662, 8.958, 14.959], [1.406, 1.166, 15.646], [1.655, 7.539, 23.724], [5.132, 1.605, 20.056], [6.851, 7.176, 15.891], [5.111, 5.628, 18.059], [8.665, 7.543, 23.737], [6.905, 5.06, 21.983], [3.263, 0.457, 13.809], [8.653, 0.928, 22.26], [1.655, 6.167, 22.258], [1.88, 5.161, 18.511], [5.148, 2.29, 23.742], [1.681, 1.076, 20.035], [5.161, 7.54, 23.735], [8.655, 4.738, 23.793], [10.404, 5.054, 21.972], [5.21, 6.382, 20.068], [6.911, 8.837, 23.365], [10.401, 3.583, 23.364], [1.656, 9.981, 23.779], [1.881, 8.934, 19.266], [10.419, 7.805, 19.447], [1.517, 4.709, 16.585], [3.275, 6.595, 18.13], [3.374, 9.712, 16.33], [3.764, 4.141, 18.66], [8.647, 4.243, 16.842], [8.835, 3.533, 19.719], [8.851, 6.715, 15.945], [10.102, 8.387, 15.133], [10.348, 5.878, 18.13], [10.22, 5.198, 15.959], [2.723, 4.954, 12.592], [6.923, 0.712, 12.967], [7.05, 6.614, 18.129], [2.728, 5.386, 14.65], [8.129, 1.802, 15.4], [7.766, 9.276, 16.368], [3.429, 1.405, 15.508], [1.633, 10.437, 17.67], [6.722, 3.082, 16.381], [9.907, 10.108, 12.311]]}, "run_times": ["melt and quench of 2 cells with the learned potential PET-MAD, 64 runs (166 atoms): 3,038 to 5,411 s each on 4 vCPUs (AMD EPYC).", "r²SCAN relaxation, 128 runs (166 atoms): 117 to 782 s each on 16 vCPUs (AMD EPYC, Intel Xeon).", "HSE06 single point, 4 runs (166 atoms): 373 to 841 s each on 16 vCPUs (AMD EPYC, Intel Xeon)."]}